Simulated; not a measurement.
{"title": "Dissociative adsorption, on bare RuO₂(110): SiH₃(NiPr₂) dissociates at its bond to NiPr₂", "sort": "dissociative adsorption", "process": "Steps of this sort occur in chemical vapour and atomic layer deposition. These molecules and this surface are one of many combinations that were calculated for comparison, and need not be a working process.", "equation": "SiH₃(NiPr₂) → SiH₃* + NiPr₂*", "notation": "A star marks what is bound to the surface. NiPr₂ is diisopropylamido.", "surface": "bare RuO₂(110)", "molecules": ["SiH₃(NiPr₂), (diisopropylamino)silane (DIPAS)"], "series": [{"series": "on several surfaces: SiH₃(NiPr₂) dissociates at its bond to NiPr₂", "what_changes": "the surface", "here": "bare RuO₂(110)"}], "method": {"slab": "The slab was cut from the bulk crystal, with 3 trilayers. The lowest is held at the bulk's places. The cell has r²SCAN+rVV10's own lattice constants. For this record DFT relaxed all but the 36 held atoms of the slab's 108 (Ru₃₆O₇₂), in a periodic cell of 11.25 by 11.25 Å at 112° (1.18 nm²) that is 27.5 Å high.", "dft": "Plane-wave PAW DFT in our DFT code, with a cutoff of 540 eV (around which the plane waves fade out), a 3×3 mesh of k-points centred on Γ, Gaussian smearing of 0.2 eV and a dipole correction. Each gas is one molecule in a box, at the same cutoff. Structures were converged on r²SCAN+rVV10's own forces, to 0.03 eV/Å unless a doubt says otherwise, by our optimiser, in which a learned potential only chooses the next point. Each energy is then a single point with a search for lower electronic states, magnetic ones included. That search keeps the metal's magnetic order.", "search": "Paths were searched with the potential PET-MAD (PET-MAD-S 1.6, learned from r²SCAN without spin), with D3(BJ) added. From 5 choices of reacting atoms it relaxed 317 poses with the bonds half made, tried to climb from 50 of them to saddles, and drove the bonds from 30 other starts, and found 17 paths, repeats included. The choices were of these sorts: with the molecule's Si brought to an O atom bonded to two Ru, and its N to a Ru atom bonded to five O; with the molecule's Si brought to an O atom bonded to three Ru, and its N to a Ru atom bonded to five O; over one Ru atom; with the molecule's Si brought to a Ru atom bonded to five O, and its N to a Ru atom bonded to five O; with only the ligand brought to a Ru atom bonded to five O. A second learned potential made 186 further searches for saddles and relaxed 200 poses of the adsorbed gas. 9 of the lowest paths were then tried in DFT. The record gives one that runs downhill from the gas if there is one, and otherwise the lowest, preferring those without side reactions. Each saddle has a negative curvature in DFT, and was followed down on both sides. A lower path, or another reaction altogether, may exist. Any barrier between the gas and the path's start wasn't searched for in DFT.", "zero_point_terms": "They are harmonic, from the vibrations of 15 atoms at and around the reacting bonds, with all the others held. Each is for r²SCAN+rVV10's own states, and needn't suit a method whose value is between others. None is given for a value whose free molecule isn't wholly among those atoms. ", "warnings": "The optimiser's points go through the program's interface for dynamics, which can warn of a trajectory's energy whenever the search jumps to an unrelated structure. A real change of electronic state at a given structure shows against its single point, and is then listed as a doubt."}, "known_errors": ["This sort of step missed our check against measurements. Against 10 barriers from the gas to the dissociation of H₂, CH₄ and NH₃ on elemental metals, derived from experiments, r²SCAN+rVV10 was off by 0.34 eV on average (55% of their mean size), and too low in 9. Of 24 differences over 0.3 eV between those cases, r²SCAN+rVV10 had the right sign in 24, and was off by 0.26 eV (35%) on average. Most of the references are for a rigid face, where ours relaxes. That of H₂ on Ru is on the way in from the gas, where ours is a later saddle. No precursor was checked.", "In 97 random steps of this kind, searched with one potential, a second search with twice the tries found a path more than 0.1 eV lower, or one with no barrier, in 16, where barriers averaged 0.9 eV. Three slower ones hadn't ended, and neither search can find a mechanism that wasn't among its routes.", "On our structures, mostly of non-metals, VASP's single points repeated 133 of r²SCAN+rVV10's barriers to 0.008 eV on average (1% of their mean size), and 159 reaction energies to 0.012 eV (1%). A finer k-mesh moved such values by under 0.01 eV on average (under 1%), and by 0.17 eV at most.", "Energies are electronic ones, extrapolated to no smearing, with no zero-point, thermal or entropy terms and no spin–orbit coupling. They hold for this slab and coverage, and the slab's size wasn't varied for this case."], "doubts": ["Some of these results are doubtful; see the notes after them."], "reacting_bonds": {"site_and_mechanism": "with only the ligand brought to a Ru atom bonded to five O", "bonds_to_break": ["Si109–N116"], "pairs_that_the_search_drew_together": ["N116–Ru82"]}, "outcome": "One saddle was found on the path.", "values": [{"quantity": "barrier", "definition": "The energy of the saddle less that of the adsorbed complex. The path itself starts 0.40 eV above the latter, and no barrier between those two was calculated.", "eV": {"r²SCAN+rVV10": 0.53, "rev-vdW-DF2": 0.6, "RPBE": 1.68}, "agreement": "The slab's 2 methods with dispersion span 0.07 eV, or 13% of r²SCAN+rVV10's value.", "zero_point_term_to_add_eV": {"r²SCAN+rVV10": -0.02}}, {"quantity": "saddle's energy from the gas", "definition": "The energy of the saddle less that of the reactants apart. It's negative where the saddle lies below the gas's level.", "eV": {"r²SCAN+rVV10": -1.17, "rev-vdW-DF2": -0.95, "RPBE": 1.65}}, {"quantity": "reverse barrier", "definition": "The energy of the saddle less that of the path's end.", "eV": {"r²SCAN+rVV10": 2.03, "rev-vdW-DF2": 2.05, "RPBE": 1.99}, "agreement": "The slab's 2 methods with dispersion span 0.02 eV, or 1% of r²SCAN+rVV10's value.", "zero_point_term_to_add_eV": {"r²SCAN+rVV10": -0.03}}, {"quantity": "adsorption energy", "definition": "The energy of the adsorbed complex less that of the reactants apart. It's negative where the gas binds, before it reacts. Only places near the reacting sites were searched.", "eV": {"r²SCAN+rVV10": -1.7, "rev-vdW-DF2": -1.55, "RPBE": -0.03}}, {"quantity": "reaction energy", "definition": "The energy of the path's end less that of the reactants apart. It's negative where the step releases energy. The product is the minimum in which this path ends, and may not be the lowest.", "eV": {"r²SCAN+rVV10": -3.2, "rev-vdW-DF2": -3.01, "RPBE": -0.35}}], "rate_constants": {"about": "log₁₀ of rates in s⁻¹ over one saddle at one site, by harmonic transition-state theory. Each takes its method's energies, and r²SCAN+rVV10's quantum vibrations of the atoms that the zero-point terms cover, with those under 50 cm⁻¹ raised to that. The spread is that of the methods with dispersion. It isn't the whole error, since tunnelling, other paths, anharmonic motion and the other atoms' entropy are left out. None is given where a barrier is too low for the theory, or from a molecule that the method binds by under 3kT. They haven't been checked against measurements, and aren't rates of growth or etching.", "tables": [{"of": "From the adsorbed complex over the saddle. The molecule can desorb instead, so this doesn't rank gases by how readily they react. ", "rates": [{"celsius": 100, "log10_per_second": {"r²SCAN+rVV10": 5.5, "rev-vdW-DF2": 4.6, "RPBE": null}, "spread_in_decades": 0.9}, {"celsius": 200, "log10_per_second": {"r²SCAN+rVV10": 7.0, "rev-vdW-DF2": 6.3, "RPBE": null}, "spread_in_decades": 0.7}, {"celsius": 300, "log10_per_second": {"r²SCAN+rVV10": 7.9, "rev-vdW-DF2": 7.3, "RPBE": null}, "spread_in_decades": 0.6}, {"celsius": 400, "log10_per_second": {"r²SCAN+rVV10": 8.6, "rev-vdW-DF2": 8.1, "RPBE": null}, "spread_in_decades": 0.5}]}, {"of": "Backwards from the path's end over the saddle.", "rates": [{"celsius": 100, "log10_per_second": {"r²SCAN+rVV10": -14.3, "rev-vdW-DF2": -14.7, "RPBE": -13.9}, "spread_in_decades": 0.4}, {"celsius": 200, "log10_per_second": {"r²SCAN+rVV10": -8.6, "rev-vdW-DF2": -8.8, "RPBE": -8.2}, "spread_in_decades": 0.2}, {"celsius": 300, "log10_per_second": {"r²SCAN+rVV10": -4.8, "rev-vdW-DF2": -5.0, "RPBE": -4.5}, "spread_in_decades": 0.2}, {"celsius": 400, "log10_per_second": {"r²SCAN+rVV10": -2.2, "rev-vdW-DF2": -2.4, "RPBE": -1.9}, "spread_in_decades": 0.2}]}]}, "notes": ["A separate search over sites and conformers found no product of this equation alone that lies more than 0.05 eV below this path's.", "In rev-vdW-DF2 the atoms' moments differ much from r²SCAN+rVV10's in the surface before the step, the saddle, the path's end and the adsorbed complex.", "In RPBE the atoms' moments differ much from r²SCAN+rVV10's in the surface before the step, the saddle, the path's end and the adsorbed complex."], "states": {"about": "All of these are r²SCAN+rVV10's, unless a key names another method. An atom's number is its place in the cell, and a bonded neighbour is any atom within about 1.3 times the sum of the covalent radii, which at a saddle can be a mere contact. Energies count from the surface before the step, with any arriving gas far away. An imaginary wavenumber is from DFT's curvature along a direction that the optimiser's model gave, so its size is a lower limit. Stiff vibrations are the harmonic ones above 1300 cm⁻¹, of the atoms around the reacting bonds alone. Atoms' moments are Hirshfeld's. Where a molecule has no bound empty level, its LUMO is a state of its box. A d band's centre is taken from 10 eV below the Fermi level to 5 eV above. The dipole is the whole cell's, and is positive where its positive end is on top.", "in_order": [{"state": "the surface before the step", "is": "a minimum", "bonded_neighbours_Å": {"Ru82": "O70 1.85, O92 1.97, O94 1.97, O99 1.97, O102 1.97"}, "bader_charges_e": {"Ru82": 1.73}, "moments_muB": {"cell": 10.12, "Ru82": -0.88}, "work_function_eV": 5.67, "d_band_centres_from_the_fermi_level_eV": {"Ru82": -1.42}, "cell's_moment_by_method_muB": {"r²SCAN+rVV10": 10.1, "rev-vdW-DF2": 6.4, "RPBE": 7.6}, "dipole_e_Å": 0.07}, {"state": "the arriving gas", "is": "a molecule of SiC₆H₁₇N", "lengths_Å": {"Si109–N116": 1.72}, "stiff_vibrations_per_cm": [1375, 1408, 2146, 2210, 2216, 3000, 3030], "bonded_neighbours_Å": {"Si109": "H111 1.48, H112 1.48, H110 1.49, N116 1.72", "N116": "C114 1.47, C117 1.47, Si109 1.72"}, "bader_charges_e": {"Si109": 2.9, "N116": -1.54}, "homo_lumo_gap_eV": {"r²SCAN+rVV10": 4.97}}, {"state": "the adsorbed complex", "is": "a minimum off the path, the lowest that was found with the gas whole, which may lie at another site", "energy_eV": -1.7, "lengths_Å": {"Si109–N116": 1.69, "H111–Ru81": 1.79, "H128–Ru79": 2.15}, "stiff_vibrations_per_cm": [1375, 1423, 2121, 2257, 2282, 3004, 3027], "bonded_neighbours_Å": {"Ru79": "O67 1.87, O100 1.97, O93 1.97, O91 1.98, O101 1.98", "Ru81": "H111 1.79, O69 1.91, O93 1.98, O96 1.98, O100 1.98, O98 1.98", "Si109": "H110 1.47, H112 1.48, H111 1.54, N116 1.69", "H111": "Si109 1.54, Ru81 1.79", "N116": "C117 1.47, C114 1.48, Si109 1.69", "H128": "C118 1.11"}, "bader_charges_e": {"Ru79": 1.71, "Ru81": 1.68, "Si109": 2.89, "H111": -0.62, "N116": -1.55, "H128": -0.04, "sum over the atoms from the gas": 0.27}, "moments_muB": {"cell": 10.12, "Ru79": -0.78, "Ru81": -0.8, "Si109": 0.0, "H111": -0.01, "N116": 0.0, "H128": 0.0}, "work_function_eV": 4.6, "dipole_e_Å": 0.77, "other_bonds_since_the_reactants": "Ru81–H111 formed"}, {"state": "the path's start", "is": "a minimum", "energy_eV": -1.3, "lengths_Å": {"Si109–N116": 1.93, "N116–Ru82": 2.33}, "other_bonds_since_the_reactants": "O106–Si109 formed"}, {"state": "the saddle", "is": "a saddle", "energy_eV": -1.17, "lengths_Å": {"Si109–N116": 2.27, "N116–Ru82": 2.19}, "imaginary_wavenumber_per_cm": 260, "bonded_neighbours_Å": {"Ru82": "O92 1.97, O102 1.97, O94 1.97, O99 1.97, O70 2.03, N116 2.19", "Si109": "H111 1.49, H110 1.50, H112 1.51, O106 1.74, N116 2.27", "N116": "C117 1.52, C114 1.53, Ru82 2.19, Si109 2.27"}, "bader_charges_e": {"Ru82": 1.8, "Si109": 2.88, "N116": -1.09, "sum over the atoms from the gas": 0.54}, "moments_muB": {"cell": 9.44, "Ru82": -1.06, "Si109": 0.0, "N116": -0.01}, "work_function_eV": 5.16, "dipole_e_Å": 0.41, "other_bonds_since_the_reactants": "Ru83–H126 and O106–Si109 formed"}, {"state": "the path's end", "is": "a minimum", "energy_eV": -3.2, "lengths_Å": {"Si109–N116": 4.74, "N116–Ru82": 1.93}, "stiff_vibrations_per_cm": [1352, 1383, 1420, 1763, 2239, 2253, 2989, 3003], "bonded_neighbours_Å": {"Ru82": "N116 1.93, O99 1.97, O102 1.98, O92 1.99, O94 1.99, O70 2.03", "Si109": "H110 1.48, H111 1.48, H112 1.58, O106 1.63, Ru81 2.80", "N116": "C117 1.49, C114 1.49, Ru82 1.93"}, "bader_charges_e": {"Ru82": 1.8, "Si109": 2.93, "N116": -0.9, "sum over the atoms from the gas": 0.99}, "moments_muB": {"cell": 10.63, "Ru82": -0.14, "Si109": 0.01, "N116": 0.0}, "work_function_eV": 4.35, "dipole_e_Å": 0.95, "other_bonds_since_the_reactants": "Ru81–Si109, Ru81–H112 and O106–Si109 formed"}]}, "structures": {"about": "Positions in Å of the reacting groups and the atoms that hold them, with the vacuum along +z. The slab is periodic in its plane, so two bonded atoms may be printed a cell apart. The minima and saddles are r²SCAN+rVV10's.", "the path's start": "O70 1.76 2.60 11.64; Ru81 5.33 7.85 13.41; Ru82 1.79 2.66 13.62; Ru83 4.33 0.89 13.45; O92 1.19 4.52 13.53; O94 3.75 2.78 13.51; O99 2.37 0.77 13.61; O102 -0.17 2.49 13.63; O106 3.47 5.09 14.81; Si109 3.06 4.42 16.49; H110 2.83 4.07 17.96; H111 2.27 5.69 16.62; H112 4.53 4.14 16.57; C113 2.66 1.54 18.04; C114 2.58 1.63 16.51; C115 4.00 1.28 16.01; N116 1.98 2.93 15.93; C117 0.66 3.20 16.68; C118 -0.22 4.31 16.10; C119 -0.25 2.01 16.98; H120 3.52 2.08 18.43; H121 1.77 1.89 18.57; H122 2.79 0.48 18.28; H123 1.90 0.85 16.16; H124 4.63 0.95 16.83; H125 4.54 2.12 15.57; H126 3.94 0.37 15.38; H127 1.00 3.59 17.64; H128 -0.98 3.86 15.42; H129 0.33 5.16 15.68; H130 -0.84 4.72 16.90; H131 0.25 1.14 17.40; H132 -0.97 2.36 17.73; H133 -0.81 1.70 16.12", "the saddle": "O70 1.76 2.61 11.64; Ru81 5.33 7.85 13.41; Ru82 1.80 2.66 13.66; Ru83 4.34 0.89 13.44; O92 1.18 4.52 13.53; O94 3.76 2.78 13.51; O99 2.37 0.77 13.62; O102 -0.17 2.49 13.64; O106 3.46 5.09 14.82; Si109 3.25 4.64 16.49; H110 3.05 3.86 17.75; H111 2.35 5.79 16.81; H112 4.72 4.89 16.73; C113 2.59 1.47 17.98; C114 2.59 1.62 16.44; C115 4.04 1.36 16.02; N116 1.98 2.89 15.83; C117 0.72 3.20 16.62; C118 -0.13 4.37 16.11; C119 -0.24 2.05 16.94; H120 3.41 2.00 18.44; H121 1.67 1.78 18.47; H122 2.71 0.40 18.18; H123 1.98 0.81 16.05; H124 4.65 1.01 16.86; H125 4.58 2.22 15.62; H126 4.08 0.45 15.37; H127 1.12 3.56 17.57; H128 -0.93 3.98 15.43; H129 0.42 5.22 15.71; H130 -0.73 4.74 16.94; H131 0.24 1.09 17.11; H132 -0.78 2.32 17.86; H133 -0.98 1.92 16.17", "the path's end": "O70 1.77 2.61 11.67; Ru81 5.29 7.81 13.51; Ru82 1.77 2.60 13.70; Ru83 4.31 0.88 13.44; O92 1.18 4.50 13.56; O94 3.75 2.76 13.60; O99 2.35 0.72 13.55; O102 -0.20 2.45 13.58; O106 3.66 5.42 14.89; Si109 4.41 6.53 15.83; H110 5.47 5.88 16.64; H111 3.41 7.26 16.64; H112 5.24 7.76 15.30; C113 3.72 3.24 17.06; C114 2.85 2.09 16.53; C115 3.77 0.97 16.04; N116 1.77 2.59 15.63; C117 0.68 3.06 16.53; C118 -0.24 4.18 16.06; C119 -0.17 1.90 17.07; H120 4.46 3.53 16.33; H121 3.13 4.11 17.33; H122 4.24 2.89 17.96; H123 2.32 1.66 17.38; H124 4.33 0.60 16.91; H125 4.59 1.39 15.42; H126 3.25 0.11 15.62; H127 1.21 3.49 17.39; H128 -1.05 3.77 15.42; H129 0.28 5.05 15.66; H130 -0.81 4.54 16.92; H131 0.43 1.01 17.28; H132 -0.66 2.22 17.99; H133 -0.94 1.62 16.35"}, "notes_on_the_results": {"doubts": ["This slab's lowest state is magnetic in r²SCAN+rVV10, and more weakly so in RPBE, which wasn't checked against a measurement.", "Another proposed path, which might be lower, came to nothing in DFT. The path has a hump, at which no saddle was found."]}, "run_times": ["search for the step's paths with the learned potential PET-MAD and D3(BJ), 2 runs (133 atoms): 5,222 to 6,776 s each on 16 vCPUs (Intel Xeon).", "first guesses at the step's saddles with the learned potential PET-MAD and D3(BJ), 2 runs (133 atoms): 375 to 611 s each on 16 vCPUs (Intel Xeon).", "searches for saddles and their ends with a learned potential, and not DFT, 6 runs (133 atoms): 37 to 710 s each on one shared H100.", "turning groups about their bonds, with no energies, 2 runs: 2 s each on 4 vCPUs (AMD EPYC).", "relaxations with a learned potential, and not DFT, 3 runs (133 atoms): 42 to 71 s each on one shared H100.", "checks of the proposed structures with the learned potential PET-MAD and D3(BJ), 3 runs (133 atoms): 25 to 279 s each on 8 vCPUs (AMD EPYC, Intel Xeon).", "r²SCAN+rVV10 relaxation in our DFT code, with the learned potential PET-MAD choosing the steps, 13 runs (108 to 133 atoms): 560 to 2,118 s each on 32 vCPUs (AMD EPYC, Intel Xeon).", "r²SCAN+rVV10 single point in our DFT code, with a search for lower electronic states, 16 runs (108 to 133 atoms): 374 to 1,134 s each on 32 vCPUs (AMD EPYC, Intel Xeon, Intel Xeon 6975P-C).", "r²SCAN+rVV10 relaxation of a molecule in our DFT code, with the learned potential PET-MAD choosing the steps (25 atoms): 45 s on 8 vCPUs (AMD EPYC).", "r²SCAN+rVV10 single point of a molecule in our DFT code, with a search for lower electronic states (25 atoms): 52 s on 8 vCPUs (AMD EPYC).", "r²SCAN+rVV10 search for saddles and their ends in our DFT code, with the learned potential PET-MAD choosing the steps, 2 runs (133 atoms): 39,178 to 54,091 s each on 32 vCPUs (AMD EPYC, Intel Xeon).", "search for the lowest product with the learned potential PET-MAD and D3(BJ) (133 atoms): 934 s on 16 vCPUs (AMD EPYC).", "rev-vdW-DF2 single point of a molecule in our DFT code, with a search for lower electronic states (25 atoms): 30 s on 8 vCPUs (AMD EPYC).", "RPBE single point of a molecule in our DFT code, with a search for lower electronic states (25 atoms): 18 s on 8 vCPUs (AMD EPYC).", "rev-vdW-DF2 single point in our DFT code, with a search for lower electronic states, 3 runs (108 to 133 atoms): 289 to 544 s each on 32 vCPUs (AMD EPYC, AMD EPYC 9755).", "RPBE single point in our DFT code, with a search for lower electronic states, 3 runs (108 to 133 atoms): 266 to 705 s each on 32 vCPUs (AMD EPYC, AMD EPYC 9755, Intel Xeon).", "r²SCAN+rVV10 force constants by finite differences in our DFT code, 7 runs (108 to 133 atoms): 3,856 to 13,678 s each on 32 vCPUs (AMD EPYC, AMD EPYC 9755, Intel Xeon, Intel Xeon Platinum 8259CL).", "r²SCAN+rVV10 force constants by finite differences in our DFT code (25 atoms): 403 s on 8 vCPUs (AMD EPYC).", "rev-vdW-DF2 single points on 3 structures in our DFT code, with a search for lower electronic states (133 atoms): 2,041 s on 32 vCPUs (AMD EPYC 9755).", "RPBE single points on 3 structures in our DFT code, with a search for lower electronic states (133 atoms): 1,404 s on 32 vCPUs (AMD EPYC 9755)."]}